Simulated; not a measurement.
{"formula": "RaSr2OsO6(O2)", "space_group": "P2/m", "property": "Mössbauer parameters", "of": {"nucleus": "189Os"}, "method": {"name": "r²SCAN", "program": "dft", "known_error": "These runs use's own PAW data, which differ from the ground state's."}, "notes": ["The parameters are for atoms at rest. Velocities are for the γ ray of 36.2 keV. The coupling is eQVzz, for the ground level's tabulated quadrupole moment Q of +860 mb (Stone, IAEA, INDC(NDS)-0833, 2021).", "The isomer shift is against a source of ¹⁸⁹Ir, from the density at the nucleus by a straight line that is fitted to the measured shifts of 5 sites. So few sites, none of them in an alloy, make the known error itself unsure, and three of them are complex ions, which we calculated in salts of our own choice. We haven't compared this nucleus's calculated couplings with measured ones.", "Spin–orbit coupling is left out, which can move the gradients at and beside Os. In our tests it moved some heavy elements' by next to nothing, and Bi's in Bi₂Se₃ by over half.", "The remaining notes are on the crystal's structure and ground state.", "Nearly all the compounds of Ra from which the hull is built are copies of like elements' compounds, so a missing competing phase is likelier than usual."], "caution": "The crystal's structure or ground state is in some doubt; see the notes after the results.", "values": {"sites": {"Os": {"isomer_shift_mm_per_s": -2.62, "quadrupole_coupling_mm_per_s": 7.99, "Vzz_1e21_V_per_m2": 11.2, "asymmetry": 0.16, "Vzz_axis": "at 81° to its shortest bond (to O)"}}}, "structure": {"cell": {"a": 4.46, "b": 5.478, "c": 7.281, "beta": 107.49}, "sites": [["Ra", "1a", 0, 0, 0], ["Sr", "2n", 0.3271, 0.5, 0.7067], ["Os", "1g", 0.5, 0, 0.5], ["O", "2m", 0.3874, 0, 0.7283], ["O", "2n", 0.1677, 0.5, 0.0065], ["O", "4o", 0.2111, 0.2413, 0.394]], "relaxed_in": "r²SCAN", "starting_structure": "a guess, made by putting other elements into another crystal's structure, with its cell estimated from like compounds, by learned potentials and a fit to DFT's volumes"}, "ground_state": {"method": "r²SCAN", "program": "dft", "energy_above_hull_meV_per_atom": 3, "magnetic_order": "none"}, "notes_on_the_results": {"notes": ["By Löwdin's projections in the DFT code, Os's d orbitals hold 5.40 electrons, and dxy + dx²−y² − (dxz + dyz)/2 − dz² is −0.01, with z along the axis of Vzz. These counts move charge from anions to cations, so they compare only between sites with like neighbours, and to about 0.03 electron. A positive imbalance makes Vzz more positive, but uneven p orbitals, which aren't counted, often outweigh it.", "The remaining notes are on the crystal's structure and ground state.", "In r²SCAN, a gap as narrow as this crystal's is often half the real one, or less."]}, "run_times": {"this_property": ["r²SCAN single point with electric field gradients (12 atoms, 216 k-points): 32 s on 4 vCPUs (Intel Xeon).", "r²SCAN single point (12 atoms, 216 k-points): 37 s on 4 vCPUs (Intel Xeon).", "Together these used 4.6 vCPU-minutes."]}}